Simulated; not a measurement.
{"formula": "ScMnRh2", "space_group": "P4/mmm", "property": "magnetic ground state among collinear orders", "method": {"name": "r²SCAN", "program": "dft", "known_error": "On metals of V to Ni other than oxides and halides in our tests, it told rightly whether a magnet has a net moment or is an antiferromagnet in 82 of 96, made strong magnets' net moments 14% too large on average, and gave moments to 13 of 22 that have no magnetic order. Its competing phases and elements may have used any of our builds. Put on one zero, their energies agreed within 0.13 meV per atom in nine of ten, but about one magnetic run in fifty ended in another state."}, "notes": ["The moments are spins alone, and a site's is that within a sphere whose radius is about 0.4 of its atom's shortest bond.", "The polarisation is averaged over about 0.1 eV.", "Moments that are too large can reverse the polarisation's sign, as they do in iron.", "In our tests r²SCAN made most magnetic metals' net moments too large, a few by over half. A weak moment can be several times too large, and even a large one may not be real."], "caution": "Some of these results are doubtful; see the notes after them.", "values": {"magnetic_order": "ferromagnetic", "kind_of_order_is_decided_in_this_method": true, "net_moment_μB_per_formula_unit": 4.5, "magnetisation_T": 0.86, "site_moments_μB": {"Sc": -0.15, "Mn": 3.97, "Rh": 0.41}, "spin_polarisation_at_fermi_level_percent": 17, "list_of_orders": [{"order": "parallel spins", "energy_meV_per_magnetic_atom": 0}, {"order": "spins opposed in none of the Mn–Mn pairs at 3.16 Å and 1/4 at 4.38 Å", "energy_meV_per_magnetic_atom": 34}, {"order": "spins opposed in none of the Mn–Mn pairs at 3.16 Å and half at 4.38 Å", "energy_meV_per_magnetic_atom": 48}, {"order": "spins opposed in half of the Mn–Mn pairs at 3.16 Å and none at 4.38 Å", "energy_meV_per_magnetic_atom": 62}, {"order": "spins opposed in all of the Mn–Mn pairs at 3.16 Å and half at 4.38 Å", "energy_meV_per_magnetic_atom": 85}]}, "structure": {"cell": {"a": 4.384, "c": 3.158}, "sites": [["Sc", "1a", 0, 0, 0], ["Mn", "1c", 0.5, 0.5, 0], ["Rh", "2e", 0, 0.5, 0.5]], "relaxed_in": "r²SCAN", "starting_structure": "a calculated one from the Open Quantum Materials Database"}, "ground_state": {"method": "r²SCAN", "program": "dft", "energy_above_hull_meV_per_atom": 0}, "notes_on_the_results": {"notes": ["By their coarse meshes of k-points, the list's energies can be several meV off.", "This is the lowest state found from 11 collinear starts. The list's distances and energies, per Mn, are from rougher runs with fewer k-points, on the structure relaxed from parallel spins. With the two compared states relaxed and with the full k-points, the best other state of short period (spins opposed in none of the pairs at 3.16 Å and half at 4.38 Å) lies 46 meV per Mn higher. An order that turns over less often, as with two layers up and two down, or unevenly, as with one spin in four, lies closer to parallel spins, at +20 meV per Mn with the full k-points, but isn't counted as the best other state. The list leaves out further states, from +62 up."]}}